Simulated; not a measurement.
{"formula": "Ti2TaMo3", "space_group": "Cmmm", "property": "electric field gradients and quadrupole couplings", "method": {"name": "r²SCAN", "program": "dft", "known_error": "In our tests on 74 crystals, 83 quadrupole couplings of various elements lay typically 10% from the measured ones, and within 25% four times in five, though small ones can be far off."}, "notes": ["The gradients are for atoms at rest. Vzz is the tensor's principal value of largest size. A coupling is the size of eQVzz/h, for the isotope's tabulated quadrupole moment Q (Stone, IAEA, INDC(NDS)-0833, 2021). A site's number counts its element's sites in the structure's order.", "Spin–orbit coupling is left out, which can move the gradients at and beside Ta. In our tests it moved some heavy elements' by next to nothing, and Bi's in Bi₂Se₃ by over half."], "caution": "Some of these results are doubtful; see the notes after them.", "values": {"sites": {"Ti": {"Vzz_1e21_V_per_m2": -0.3, "asymmetry": 0.68, "Vzz_axis": "along a", "isotope": "49Ti", "quadrupole_coupling_size_MHz": 1.81, "highest_NQR_line_MHz": 0.368}, "Ta": {"Vzz_1e21_V_per_m2": -3.32, "asymmetry": 0.38, "isotope": "181Ta", "quadrupole_coupling_size_MHz": 254, "highest_NQR_line_MHz": 53.7}, "Mo1": {"Vzz_1e21_V_per_m2": -2.75, "asymmetry": 0.41, "isotope": "95Mo", "quadrupole_coupling_size_MHz": 1.46, "highest_NQR_line_MHz": 0.425}, "Mo2": {"Vzz_1e21_V_per_m2": 0.68, "asymmetry": 0.83, "isotope": "95Mo", "quadrupole_coupling_size_MHz": 0.362, "highest_NQR_line_MHz": 0.098}}}, "structure": {"cell": {"a": 4.509, "b": 13.409, "c": 3.185}, "sites": [["Ti", "4i", 0, 0.3316, 0], ["Ta", "2a", 0, 0, 0], ["Mo", "2c", 0.5, 0, 0.5], ["Mo", "4j", 0, 0.168, 0.5]], "relaxed_in": "r²SCAN", "starting_structure": "a calculated one from the Alexandria database"}, "ground_state": {"method": "r²SCAN", "program": "dft", "energy_above_hull_meV_per_atom": 85, "magnetic_order": "none"}, "notes_on_the_results": {"notes": ["At Ti, a coarser mesh of k-points changes the gradient by 5%.", "At Ta, Mo1 and Mo2, a coarser mesh of k-points may change the gradient by up to a quarter, or by 0.04 × 10²¹ V/m² where it is small.", "Where the asymmetry is near 1, Vzz's sign and axis say little."]}, "run_times": {"this_property": ["r²SCAN single point with electric field gradients (6 atoms, 3,888 k-points): 18 s on 16 vCPUs (AMD EPYC).", "r²SCAN single point with electric field gradients (6 atoms, 1,920 k-points): 35 s on 4 vCPUs (AMD EPYC).", "Together these used 7.1 vCPU-minutes."]}}